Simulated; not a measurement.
{"formula": "CuS2O5", "space_group": "C2/c", "property": "dielectric response", "method": {"name": "r²SCAN+rVV10 finite displacements for the vibrations and the Born charges, by forces and Berry phases, and HSE06 perturbation theory for the electronic permittivity, at 0 K, in its magnetic order", "program": "dft", "known_error": "In our tests of this method on magnetic insulators in which HSE06 gave a value, most of them with a U, the electronic permittivity was typically 5% from the measured one (12 crystals, whose mean errors reached 10%), and the static one typically 7% (15, many measured at room temperature, whose mean errors reached 21%), but no tested crystal was made of layers or chains."}, "notes": ["Perturbation theory here doesn't take r²SCAN with spin, so the electronic permittivity is HSE06's, on the same structure.", "The indices and the reflectance, at normal incidence, hold well below the gap and above the vibrations, and the polarisability is by Clausius and Mossotti's relation. A single permittivity is a mean over directions, and the single index and the reflectance follow from the mean electronic permittivity. The principal indices are listed lowest first, and the birefringence is their spread.", "Tensors have x along a and y in the plane of a and b, and a Born tensor is that of the atom at its site's listed position, with a row for each direction of the field. An element's sites are numbered in the structure's order.", "The listed frequencies are harmonic, at Γ and transverse, with each degenerate set given once. Stability away from Γ wasn't calculated.", "The remaining notes are on the crystal's structure and ground state.", "r²SCAN binds monovalent Cu in oxides too weakly against divalent Cu and the metal, by about 0.1 eV for each Cu atom in our test against measurement. So it makes Cu₂O unstable against CuO and Cu, though the real one is stable.", "Without a U, the gap in r²SCAN+rVV10 of a compound with moments on an open d shell can be several times too narrow.", "r²SCAN+rVV10 can choose the wrong magnetic order, or give one to a crystal that really has none."], "caution": "Some of these results are doubtful; see the notes after them.", "structure": {"cell": {"a": 12.43, "b": 4.637, "c": 8.043, "beta": 111.8}, "sites": [["Cu", "4a", 0, 0, 0], ["S", "8f", 0.1296, 0.4165, 0.3261], ["O", "4e", 0, 0.5991, 0.25], ["O", "8f", 0.1211, 0.2383, 0.4763], ["O", "8f", 0.1217, 0.2245, 0.1729]], "relaxed_in": "r²SCAN+rVV10", "starting_structure": "a calculated one from the Open Quantum Materials Database"}, "values": {"static_permittivity": 5.89, "electronic_permittivity": 3.15, "ionic_permittivity": 2.74, "refractive_index": 1.77, "principal_refractive_indices": [1.702, 1.728, 1.889], "birefringence": 0.187, "reflectance_below_the_gap": 0.078, "electronic_polarisability_Å3_per_formula_unit": 10.7, "static_permittivity_tensor": [[5.66, 0, -0.11], [0, 5.26, 0], [-0.11, 0, 6.73]], "electronic_permittivity_tensor": [[2.96, 0, -0.2], [0, 2.99, 0], [-0.2, 0, 3.5]], "born_charges_e": [{"site": "Cu", "mean": 1.91, "tensor": [[1.43, -0.45, -0.37], [-0.09, 2.14, 0.06], [-0.35, 0.98, 2.17]]}, {"site": "S", "mean": 2.34, "tensor": [[2.11, -1.05, -0.54], [-1.06, 1.27, -0.17], [-0.63, -0.42, 3.65]]}, {"site": "O1", "mean": -1.46, "tensor": [[-2.09, 0, -0.49], [0, -1.07, 0], [-0.5, 0, -1.23]]}, {"site": "O2", "mean": -1.28, "tensor": [[-1.13, -0.22, 0.25], [-0.29, -0.81, 0.15], [1.06, 1.24, -1.91]]}, {"site": "O3", "mean": -1.29, "tensor": [[-0.65, 0.65, 0.72], [0.06, -1.0, -0.54], [-0.01, -1.1, -2.21]]}], "infrared_active_frequencies_cm-1": [45, 80, 116, 141, 152, 159, 205, 212, 318, 333, 368, 386, 403, 426, 447, 462, 475, 518, 541, 655, 1015, 1035, 1045, 1073], "permittivity_that_each_adds": [0.08, 0.0, 0.47, 0.1, 0.0, 0.25, 0.25, 0.07, 0.37, 0.0, 0.23, 0.09, 0.04, 0.0, 0.18, 0.0, 0.05, 0.08, 0.06, 0.0, 0.07, 0.3, 0.04, 0.0], "other_optical_frequencies_cm-1": [49, 98, 149, 172, 180, 216, 253, 312, 354, 354, 370, 422, 463, 491, 526, 526, 651, 998, 1013, 1039, 1112], "highest_polar_longitudinal_frequency_cm-1": 1186}, "ground_state": {"method": "r²SCAN+rVV10", "program": "dft", "energy_above_hull_meV_per_atom": 101, "magnetic_order": "antiferromagnetic"}, "notes_on_the_results": {"notes": ["Of the 2.74 that the ions add to the mean permittivity, 0.47 comes from the vibration at 116 cm⁻¹ (kinetic energy 89% Cu), 0.37 from that at 318 cm⁻¹ (51% O, 34% S and 15% Cu) and 0.30 from that at 1035 cm⁻¹ (63% O and 37% S). The polar vibrations' mean frequency, weighted by what each adds and taken over inverse squares, is 201 cm⁻¹. That leaves out those under 116 cm⁻¹, which together add only 0.08.", "The lowest optical vibration's kinetic energy is 54% Cu and 39% O, and the highest one's 61% O and 39% S.", "Where the gap without exact exchange is narrow or closed, as it is here, HSE06's electronic permittivity can be far off.", "The structure's symmetry forbids piezoelectricity.", "For comparison, the crystal was relaxed again and calculated wholly in PBEsol, with a U of 7 eV on Cu, without dispersion forces. Its volume there is 10.7% larger. Its gap on the k-mesh is then 1.14 eV. That gives a mean electronic permittivity of 4.42 and a static one of 6.38, with the lowest vibration at 23 cm⁻¹. That relaxation, and any run in PBEsol with phonons or Berry phases, count in this record's times, but not in its values."]}, "run_times": {"this_property": ["r²SCAN+rVV10 finite-difference Γ-point phonons with their ground state (32 atoms, 60 k-points, spin-polarised): 11 min on 16 vCPUs (AMD EPYC).", "r²SCAN+rVV10 single point with Berry-phase polarisation, 25 runs (32 atoms, 120 k-points, spin-polarised): 22 s to 2.5 min each on 16 vCPUs, summing to 33 min.", "HSE06 single point (32 atoms, 18 k-points, spin-polarised): 36 s on 16 vCPUs (AMD EPYC).", "HSE06 DFPT permittivity and Born charges with their ground state (32 atoms, 18 k-points, further k-points of its own for the field's response, spin-polarised): 4.9 min on 32 vCPUs (AMD EPYC).", "PBEsol+U single point, 2 runs (32 atoms, 24 k-points, spin-polarised): 19 s each on 4 vCPUs (AMD EPYC).", "PBEsol+U search for the lowest filling of the orbitals (32 atoms, 8 k-points, spin-polarised, light settings): 33 s on 4 vCPUs (AMD EPYC).", "PBEsol+U relaxation, 3 runs (32 atoms, spin-polarised): from 14 s (18 k-points, 2 steps) to 26 s (24 k-points, 12 steps) on 16 vCPUs (AMD EPYC), summing to 65 s.", "PBEsol+U single point with band energies, 3 runs (32 atoms, 96 k-points, spin-polarised): from 25 s (bands at 37 k-points) to 32 s (bands at 31 k-points) on 16 vCPUs (AMD EPYC), summing to 88 s.", "PBEsol+U DFPT Γ-point phonons, permittivity and Born charges with their ground state (32 atoms, 48 k-points, further k-points of its own for the field's response, spin-polarised): 3.0 min on 16 vCPUs (AMD EPYC).", "Together these used 16 vCPU-hours."]}}